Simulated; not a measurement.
{"title": "AsH₃(g) → AsH₂* + H*, at neighbouring atoms of two dimers in one row (bare Ge and bare Ge) on Si(001)-2×1", "sort": "dissociative adsorption", "process": "epitaxy on Si from the vapour, or its doping, pretreatment or contamination", "equation": "AsH₃(g) → AsH₂* + H*", "surface": "Si(001)-2×1: rows of dimers, eight to a cell. It is clean. The site is neighbouring atoms of two dimers in one row (Ge and Ge), which are bare. In the equation, * marks a group on the surface.", "molecules": ["arsine"], "series": [{"series": "dissociative adsorption, as the site's atoms change (reaction: AsH₃(g) → AsH₂* + H*; crystal: Si; face: (001)-2×1; cover of the other sites: none; site: neighbouring atoms of two dimers in one row)", "what_changes": "the site's atoms", "here": "at neighbouring atoms of two dimers in one row (bare Ge and bare Ge)"}, {"series": "dissociative adsorption, as the reaction changes (crystal: Si; face: (001)-2×1; cover of the other sites: none; at neighbouring atoms of two dimers in one row (bare Ge and bare Ge))", "what_changes": "the reaction", "here": "AsH₃(g) → AsH₂* + H*"}, {"series": "dissociative adsorption, as the site changes (reaction: AsH₃(g) → AsH₂* + H*; crystal: Si; face: (001)-2×1; cover of the other sites: none; site's atoms: Ge and Ge)", "what_changes": "the site", "here": "at neighbouring atoms of two dimers in one row (bare Ge and bare Ge)"}], "method": {"slab": "The slab has 7 atomic layers, and was built at the bulk's r²SCAN+rVV10 lattice constants. Its lowest two layers are held, as is the underside's ending of H. The top's reconstruction and cover were chosen, and weren't tested against others. For this record DFT relaxed all but the 64 held atoms of the slab's 144 (Ge₂Si₁₁₀H₃₂), in a periodic cell of 15.37 by 15.37 Å at 90° (2.36 nm²) that is 25 Å high.", "dft": "Plane-wave PAW DFT in our DFT code, with a cutoff of 510 eV (around which the plane waves fade out), the single k-point (0.25, 0.25), Gaussian smearing of 0.02 eV and a dipole correction. Each gas is one molecule in a box, at the same cutoff. Structures were converged on r²SCAN+rVV10's own forces, to 0.03 eV/Å unless a doubt says otherwise, by our optimiser, in which a learned potential only chooses the next point. Each energy is then a single point with a search for lower electronic states, magnetic ones included. The values in HSE06-D3(BJ), rev-vdW-DF2 and RPBE are such single points on r²SCAN+rVV10's structures, and not those methods' own minima or saddles. RPBE has no dispersion term, so can put a state that dispersion binds, as it does a large adsorbed molecule, far too high.", "search": "Paths were searched with the potential PET-MAD (PET-MAD-S 1.6, learned from r²SCAN without spin), with D3(BJ) added. From 2 choices of reacting atoms it relaxed 112 poses with the bonds half made, tried to climb from 16 of them to saddles, and drove the bonds from 10 other starts, and found 11 paths, repeats included. 2 of the lowest paths were then tried in DFT. The record gives one that runs downhill from the gas if there is one, and otherwise the lowest, preferring those without side reactions. Each saddle has a negative curvature in DFT, and was followed down on both sides. A lower path, or another reaction altogether, may exist. Any barrier between the gas and the path's start wasn't searched for in DFT.", "zero_point_terms": "They are harmonic, from the vibrations of 11 atoms at and around the reacting bonds, with all the others held. Each is for r²SCAN+rVV10's own states, and needn't suit a method whose value is between others.", "warnings": "The optimiser's points go through the program's interface for dynamics, which can warn of a trajectory's energy whenever the search jumps to an unrelated structure. A real change of electronic state at a given structure shows against its single point, and is then listed as a doubt."}, "known_errors": ["This sort of step missed our check against measurements. Against 3 measured activation energies of hydrides' and HCl's sticking on Si(001) and Ge(001), with zero-point terms added and the lowest of our mechanisms for each, r²SCAN+rVV10 was off by 0.33 eV on average (98% of their mean size), and too low in each. On the same structures the error was 0.26 eV (77%) in HSE06-D3(BJ), 0.21 eV (62%) in rev-vdW-DF2, 0.19 eV (57%) in RPBE. An apparent activation energy of sticking is only a rough measure of the saddle's energy from the gas.", "In 94 random steps of this kind, a second search with two to four times the tries found a path more than 0.1 eV lower, or one with no barrier, in 6, where barriers averaged 1.0 eV. Six slower ones hadn't ended, and neither search can find a mechanism that wasn't among its routes.", "On our structures, mostly of non-metals, VASP's single points repeated 133 of r²SCAN+rVV10's barriers to 0.008 eV on average (1% of their mean size), and 159 reaction energies to 0.012 eV (1%). A finer k-mesh moved such values by under 0.01 eV on average (under 1%), and by 0.17 eV at most.", "Energies are electronic ones, extrapolated to no smearing, with no zero-point, thermal or entropy terms and no spin–orbit coupling. They hold for this slab and coverage, and the slab's size wasn't varied for this case."], "doubts": ["Some of these results are doubtful; see the notes after them."], "reacting_bonds": {"site_and_mechanism": "AsH₂ goes to a surface Ge atom and H to the other", "bonds_to_form": ["As145–Ge11", "H146–Ge15"], "bonds_to_break": ["As145–H146"]}, "outcome": "One saddle was found on the path.", "values": [{"quantity": "barrier", "definition": "The energy of the saddle less that of the path's start.", "eV": {"r²SCAN+rVV10": 0.42, "HSE06-D3(BJ)": 0.53, "rev-vdW-DF2": 0.45, "RPBE": 0.49}, "agreement": "The slab's 3 methods with dispersion span 0.11 eV, or 26% of r²SCAN+rVV10's value.", "zero_point_term_to_add_eV": {"r²SCAN+rVV10": -0.1}}, {"quantity": "saddle's energy from the gas", "definition": "The energy of the saddle less that of the reactants apart. It's negative where the saddle lies below the gas's level.", "eV": {"r²SCAN+rVV10": -0.43, "HSE06-D3(BJ)": -0.52, "rev-vdW-DF2": -0.25, "RPBE": 0.21}, "agreement": "The slab's 3 methods with dispersion agree on the sign, and span 0.27 eV, or 63% of r²SCAN+rVV10's value. RPBE, without dispersion, has the opposite sign to r²SCAN+rVV10.", "zero_point_term_to_add_eV": {"r²SCAN+rVV10": -0.03}}, {"quantity": "reverse barrier", "definition": "The energy of the saddle less that of the path's end.", "eV": {"r²SCAN+rVV10": 1.3, "HSE06-D3(BJ)": 1.26, "rev-vdW-DF2": 0.99, "RPBE": 1.05}, "agreement": "The slab's 3 methods with dispersion span 0.31 eV, or 24% of r²SCAN+rVV10's value.", "zero_point_term_to_add_eV": {"r²SCAN+rVV10": -0.09}}, {"quantity": "adsorption energy", "definition": "The energy of the path's start less that of the reactants apart. It's negative where the gas binds. In that state Ge11–As145 formed already, though none of the step's bonds has parted. Only places near the reacting sites were searched.", "eV": {"r²SCAN+rVV10": -0.86, "HSE06-D3(BJ)": -1.04, "rev-vdW-DF2": -0.71, "RPBE": -0.28}, "agreement": "The slab's 3 methods with dispersion agree on the sign, and span 0.33 eV, or 38% of r²SCAN+rVV10's value. RPBE, without dispersion, has the same sign as r²SCAN+rVV10.", "zero_point_term_to_add_eV": {"r²SCAN+rVV10": 0.07}}, {"quantity": "reaction energy", "definition": "The energy of the path's end less that of the reactants apart. It's negative where the step releases energy. The product is the minimum in which this path ends, relaxed again from a start with unpaired spins, and may not be the lowest.", "eV": {"r²SCAN+rVV10": -1.74, "HSE06-D3(BJ)": -1.78, "rev-vdW-DF2": -1.25, "RPBE": -0.83}, "agreement": "The slab's 3 methods with dispersion agree on the sign, and span 0.53 eV, or 30% of r²SCAN+rVV10's value. RPBE, without dispersion, has the same sign as r²SCAN+rVV10.", "zero_point_term_to_add_eV": {"r²SCAN+rVV10": 0.05}}], "rate_constants": {"about": "log₁₀ of rates in s⁻¹ over one saddle at one site, by harmonic transition-state theory. Each takes its method's energies, and r²SCAN+rVV10's quantum vibrations of the atoms that the zero-point terms cover, with those under 50 cm⁻¹ raised to that. The spread is that of the methods with dispersion. It isn't the whole error, since tunnelling, other paths, anharmonic motion and the other atoms' entropy are left out. None is given where a barrier is too low for the theory, or from a molecule that the method binds by under 3kT. They haven't been checked against measurements, and aren't rates of growth or etching.", "tables": [{"of": "From the gas over the saddle. It's for a free site and an ideal gas at 1 Torr, and holds while adsorbed molecules mostly desorb again. None is given where they would mostly fill the site.", "rates": [{"celsius": 400, "log10_per_second": {"r²SCAN+rVV10": null, "HSE06-D3(BJ)": null, "rev-vdW-DF2": 3.9, "RPBE": 0.4}}, {"celsius": 600, "log10_per_second": {"r²SCAN+rVV10": 4.6, "HSE06-D3(BJ)": null, "rev-vdW-DF2": 3.6, "RPBE": 0.9}}, {"celsius": 800, "log10_per_second": {"r²SCAN+rVV10": 4.2, "HSE06-D3(BJ)": null, "rev-vdW-DF2": 3.4, "RPBE": 1.2}}, {"celsius": 1000, "log10_per_second": {"r²SCAN+rVV10": 4.0, "HSE06-D3(BJ)": 4.4, "rev-vdW-DF2": 3.3, "RPBE": 1.5}, "spread_in_decades": 1.1}]}, {"of": "From the path's start over the saddle. The molecule can desorb instead, so this doesn't rank gases by how readily they react.", "rates": [{"celsius": 400, "log10_per_second": {"r²SCAN+rVV10": 9.7, "HSE06-D3(BJ)": 8.9, "rev-vdW-DF2": 9.5, "RPBE": 9.2}, "spread_in_decades": 0.8}, {"celsius": 600, "log10_per_second": {"r²SCAN+rVV10": 10.3, "HSE06-D3(BJ)": 9.7, "rev-vdW-DF2": 10.1, "RPBE": null}, "spread_in_decades": 0.6}, {"celsius": 800, "log10_per_second": {"r²SCAN+rVV10": 10.7, "HSE06-D3(BJ)": 10.2, "rev-vdW-DF2": 10.5, "RPBE": null}, "spread_in_decades": 0.5}, {"celsius": 1000, "log10_per_second": {"r²SCAN+rVV10": 10.9, "HSE06-D3(BJ)": 10.5, "rev-vdW-DF2": 10.8, "RPBE": null}, "spread_in_decades": 0.4}]}, {"of": "Backwards from the path's end over the saddle.", "rates": [{"celsius": 400, "log10_per_second": {"r²SCAN+rVV10": 3.5, "HSE06-D3(BJ)": 3.8, "rev-vdW-DF2": 5.8, "RPBE": 5.4}, "spread_in_decades": 2.3}, {"celsius": 600, "log10_per_second": {"r²SCAN+rVV10": 5.7, "HSE06-D3(BJ)": 5.9, "rev-vdW-DF2": 7.5, "RPBE": 7.2}, "spread_in_decades": 1.8}, {"celsius": 800, "log10_per_second": {"r²SCAN+rVV10": 7.0, "HSE06-D3(BJ)": 7.2, "rev-vdW-DF2": 8.5, "RPBE": 8.2}, "spread_in_decades": 1.5}, {"celsius": 1000, "log10_per_second": {"r²SCAN+rVV10": 8.0, "HSE06-D3(BJ)": 8.1, "rev-vdW-DF2": 9.2, "RPBE": 9.0}, "spread_in_decades": 1.2}]}]}, "notes": ["HSE06-D3(BJ)'s values are less sure, since the program warned of the surface before the step, the path's start, the saddle and the path's end (dispersion reference change)."], "states": {"about": "All of these are r²SCAN+rVV10's, unless a key names another method. An atom's number is its place in the cell, and a bonded neighbour is any atom within about 1.3 times the sum of the covalent radii, which at a saddle can be a mere contact. Energies count from the surface before the step, with any arriving gas far away. An imaginary wavenumber is from DFT's curvature along a direction that the optimiser's model gave, so its size is a lower limit. Stiff vibrations are the harmonic ones above 1300 cm⁻¹, of the atoms around the reacting bonds alone. Bader's charges are left out where their basins were doubtful, and on a slab with covalent bonds between like atoms, where their signs can mislead. Löwdin's are on another scale, and are too positive by the electrons that their orbitals miss, as their mean shows. Atoms' moments are Hirshfeld's. A slab's gap and edges are those of the whole thin slab at its k-points, surface states and underside included, so they aren't the material's own. Those points omit Γ, so they can overstate even the slab's gap, and serve only to compare states. Where a molecule has no bound empty level, its LUMO is a state of its box. The dipole is the whole cell's, and is positive where its positive end is on top.", "in_order": [{"state": "the surface before the step", "is": "a minimum", "bonded_neighbours_Å": {"Ge11": "Si27 2.38, Si23 2.38, Si12 2.41", "Ge15": "Si16 2.45, Si27 2.46, Si31 2.46"}, "loewdin_charges_e": {"Ge11": 0.17, "Ge15": -0.16, "mean of all atoms": 0.04}, "gap_eV": {"r²SCAN+rVV10": 0.61, "HSE06-D3(BJ)": 0.99}, "band_edges_from_the_vacuum_eV": {"r²SCAN+rVV10": {"highest_filled": -5.33, "lowest_empty": -4.73}, "HSE06-D3(BJ)": {"highest_filled": -5.49, "lowest_empty": -4.51}}, "dipole_e_Å": -0.3}, {"state": "the arriving gas", "is": "a molecule of AsH₃", "lengths_Å": {"As145–H146": 1.52}, "stiff_vibrations_per_cm": [2189, 2204, 2204], "bonded_neighbours_Å": {"As145": "H148 1.52, H147 1.52, H146 1.52", "H146": "As145 1.52"}, "loewdin_charges_e": {"As145": 0.09, "H146": 0.03, "mean of all atoms": 0.04}, "homo_lumo_gap_eV": {"r²SCAN+rVV10": 6.79, "HSE06-D3(BJ)": 6.85}}, {"state": "the path's start", "is": "a minimum", "energy_eV": -0.86, "lengths_Å": {"As145–Ge11": 2.52, "H146–Ge15": 3.82, "As145–H146": 1.5}, "stiff_vibrations_per_cm": [2148, 2259, 2278], "bonded_neighbours_Å": {"Ge11": "Si27 2.40, Si23 2.41, Si12 2.49, As145 2.52", "Ge15": "Si16 2.44, Si31 2.45, Si27 2.46", "As145": "H146 1.50, H147 1.50, H148 1.51, Ge11 2.52", "H146": "As145 1.50"}, "loewdin_charges_e": {"Ge11": 0.03, "Ge15": -0.23, "As145": 0.42, "H146": 0.07, "mean of all atoms": 0.04}, "gap_eV": {"r²SCAN+rVV10": 0.63, "HSE06-D3(BJ)": 1.01}, "dipole_e_Å": 0.2}, {"state": "the saddle", "is": "a saddle", "energy_eV": -0.43, "lengths_Å": {"As145–Ge11": 2.45, "H146–Ge15": 1.89, "As145–H146": 1.79}, "angles_deg": {"H146–As145–Ge11": 96, "As145–H146–Ge15": 142}, "imaginary_wavenumber_per_cm": 804, "stiff_vibrations_per_cm": [2187, 2227], "bonded_neighbours_Å": {"Ge11": "Si23 2.41, Si27 2.41, Si12 2.49, As145 2.45", "Ge15": "H146 1.89, Si16 2.43, Si31 2.43, Si27 2.44", "As145": "H147 1.51, H148 1.51, H146 1.79, Ge11 2.45", "H146": "As145 1.79, Ge15 1.89"}, "loewdin_charges_e": {"Ge11": 0.0, "Ge15": -0.17, "As145": 0.26, "H146": 0.05, "mean of all atoms": 0.04}, "gap_eV": {"r²SCAN+rVV10": 0.61, "HSE06-D3(BJ)": 0.97}, "dipole_e_Å": 0.04}, {"state": "the path's end", "is": "a minimum", "energy_eV": -1.74, "lengths_Å": {"As145–Ge11": 2.44, "H146–Ge15": 1.53, "As145–H146": 3.9}, "stiff_vibrations_per_cm": [2075, 2125, 2154], "bonded_neighbours_Å": {"Ge11": "Si27 2.39, Si23 2.40, Si12 2.45, As145 2.44", "Ge15": "H146 1.53, Si31 2.39, Si27 2.40, Si16 2.44", "As145": "H147 1.52, H148 1.52, Ge11 2.44", "H146": "Ge15 1.53"}, "loewdin_charges_e": {"Ge11": 0.02, "Ge15": 0.05, "As145": 0.05, "H146": -0.01, "mean of all atoms": 0.04}, "moments_muB": {"cell": 0.0, "Si16": -0.57, "Si12": 0.56}, "gap_eV": {"r²SCAN+rVV10": 0.58, "HSE06-D3(BJ)": 0.94}, "dipole_e_Å": -0.2}]}, "structures": {"about": "Positions in Å of the reacting groups and the atoms that hold them, with the vacuum along +z. The slab is periodic in its plane, so two bonded atoms may be printed a cell apart. The minima and saddles are r²SCAN+rVV10's.", "the path's start": "Ge11 8.55 7.69 14.78; Si12 10.97 7.69 15.35; Ge15 8.27 11.53 15.38; Si16 10.56 11.52 14.55; Si23 7.81 5.64 13.75; Si27 7.80 9.74 13.77; Si31 7.78 13.36 13.81; As145 7.29 7.66 16.96; H146 7.48 8.79 17.93; H147 7.46 6.49 17.88; H148 5.78 7.67 16.81", "the saddle": "Ge11 8.51 7.70 14.89; Si12 10.97 7.71 15.33; Ge15 8.31 11.48 15.22; Si16 10.64 11.50 14.53; Si23 7.79 5.67 13.83; Si27 7.82 9.66 13.67; Si31 7.76 13.39 13.82; As145 7.54 8.57 16.96; H146 7.85 10.30 16.62; H147 7.97 7.91 18.24; H148 6.05 8.31 16.98", "the path's end": "Ge11 8.33 7.66 15.03; Si12 10.78 7.69 14.96; Ge15 8.42 11.54 15.03; Si16 10.86 11.56 14.94; Si23 7.80 5.67 13.79; Si27 7.78 9.61 13.77; Si31 7.78 13.45 13.75; As145 7.49 7.78 17.31; H146 7.86 11.57 16.46; H147 7.65 6.28 17.49; H148 6.06 7.61 16.82"}, "notes_on_the_results": {"doubts": ["A further relaxation, which began with an unpaired electron on each lone dangling bond, lowered the path's end by 0.17 eV in r²SCAN+rVV10, and the values use that form. The way to it wasn't calculated, and any other state with two such bonds may be too high by about as much."]}, "run_times": ["relaxations with the learned potential PET-MAD and D3(BJ) (144 atoms): 35 s on 8 vCPUs (Intel Xeon).", "r²SCAN+rVV10 relaxation in our DFT code, with the learned potential PET-MAD choosing the steps, 6 runs (144 to 150 atoms): 72 to 371 s each on 16 vCPUs (AMD EPYC, Intel Xeon).", "r²SCAN+rVV10 single point in our DFT code, with a search for lower electronic states, 8 runs (144 to 148 atoms): 112 to 816 s each on 16 vCPUs (AMD EPYC, Intel Xeon).", "search for the step's paths with the learned potential PET-MAD and D3(BJ) (148 atoms): 3,024 s on 16 vCPUs (Intel Xeon).", "r²SCAN+rVV10 relaxation of a molecule in our DFT code, with the learned potential PET-MAD choosing the steps (4 atoms): 14 s on 8 vCPUs (AMD EPYC).", "r²SCAN+rVV10 single point of a molecule in our DFT code, with a search for lower electronic states (4 atoms): 15 s on 8 vCPUs (AMD EPYC).", "r²SCAN+rVV10 search for saddles and their ends in our DFT code, with the learned potential PET-MAD choosing the steps (148 atoms): 761 s on 16 vCPUs (AMD EPYC).", "rev-vdW-DF2 single point of a molecule in our DFT code, with a search for lower electronic states (4 atoms): 11 s on 8 vCPUs (AMD EPYC).", "RPBE single point of a molecule in our DFT code, with a search for lower electronic states (4 atoms): 7 s on 8 vCPUs (AMD EPYC).", "HSE06-D3(BJ) single point of a molecule in our DFT code, with a search for lower electronic states (4 atoms): 12 s on 8 vCPUs (AMD EPYC).", "rev-vdW-DF2 single point in our DFT code, with a search for lower electronic states (144 atoms): 73 s on 16 vCPUs (AMD EPYC).", "RPBE single point in our DFT code, with a search for lower electronic states (144 atoms): 47 s on 16 vCPUs (AMD EPYC).", "HSE06-D3(BJ) single point in our DFT code, with a search for lower electronic states (144 atoms): 20 s on one H200.", "rev-vdW-DF2 single points on 3 structures in our DFT code, with a search for lower electronic states (148 atoms): 535 s on 16 vCPUs (Intel Xeon).", "RPBE single points on 3 structures in our DFT code, with a search for lower electronic states (148 atoms): 213 s on 16 vCPUs (AMD EPYC).", "HSE06-D3(BJ) single points on 3 structures in our DFT code, with a search for lower electronic states (148 atoms): 3,250 s on 16 vCPUs (Intel Xeon).", "r²SCAN+rVV10 force constants by finite differences in our DFT code, 4 runs (144 to 148 atoms): 375 to 9,018 s each on 16 vCPUs (AMD EPYC, Intel Xeon).", "r²SCAN+rVV10 force constants by finite differences in our DFT code (4 atoms): 38 s on 8 vCPUs (AMD EPYC)."]}